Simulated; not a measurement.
{"formula": "C12H24N6O6S4", "space_group": "P-1", "property": "effective masses", "method": {"name": "r²SCAN+rVV10 without spin–orbit coupling or phonons, as the bare bands' conductivity masses, averaged over each edge's carriers at 300 K", "program": "The DFT code and BoltzTraP2 26.3.1"}, "notes": ["A carrier's mass is the harmonic mean over directions.", "The distance to the next band is the least at one k-point, among the states within 0.1 eV of the edge.", "A density-of-states mass gives the effective density of states at 300 K, and can lie under the conductivity mass where a band isn't parabolic.", "Values are capped at 50 mₑ. A heavier mass is only rough, and the interpolation's noise can make it far too light.", "Coordinates of k are in the reciprocal axes of the conventional cell.", "The remaining notes are on the crystal's structure and ground state.", "In a crystal of molecules, the gap in r²SCAN+rVV10 was typically 35 to 45% narrower than by G₀W₀ in our tests."], "structure": {"cell": {"a": 7.217, "b": 7.521, "c": 10.811, "alpha": 96.49, "beta": 99.51, "gamma": 118.31}, "sites": [["C", "2i", 0.0163, 0.4674, 0.1645], ["C", "2i", 0.0463, 0.5678, 0.0603], ["C", "2i", 0.0983, 0.7425, 0.8782], ["C", "2i", 0.3476, 0.2627, 0.8593], ["C", "2i", 0.405, 0.1526, 0.3658], ["C", "2i", 0.4789, 0.4897, 0.9272], ["H", "2i", 0.0746, 0.5435, 0.2648], ["H", "2i", 0.1433, 0.8559, 0.8196], ["H", "2i", 0.138, 0.1781, 0.3668], ["H", "2i", 0.1493, 0.8795, 0.3783], ["H", "2i", 0.1894, 0.1864, 0.8822], ["H", "2i", 0.3041, 0.8292, 0.6322], ["H", "2i", 0.3091, 0.5991, 0.6409], ["H", "2i", 0.3691, 0.4051, 0.3592], ["H", "2i", 0.3665, 0.4362, 0.1001], ["H", "2i", 0.3877, 0.8746, 0.3734], ["H", "2i", 0.3904, 0.5686, 0.8973], ["H", "2i", 0.4351, 0.1821, 0.8867], ["O", "2i", 0.1645, 0.3164, 0.648], ["O", "2i", 0.1662, 0.9924, 0.6424], ["O", "2i", 0.502, 0.3113, 0.656], ["N", "2i", 0.2935, 0.2513, 0.3583], ["N", "2i", 0.3057, 0.9534, 0.3713], ["N", "2i", 0.3857, 0.7501, 0.6345], ["S", "2i", 0.1712, 0.8214, 0.0439], ["S", "2i", 0.2914, 0.2187, 0.6888]], "relaxed_in": "r²SCAN+rVV10", "starting_structure": "a measured one from the Crystallography Open Database"}, "values": {"electron_mass_mₑ": 4.3, "electron_masses_by_direction_mₑ": {"at 15° from the normal to the ac plane": 1.7, "at 8° from a": 8.9, "normal to the ab plane": "over 50"}, "electron_density_of_states_mass_mₑ": 6.4, "effective_density_of_conduction_states_at_300_K_per_cm3": 4.1e+20, "conduction_bottom_at": "zone-boundary point k = (0, 0.5, 0)", "distance_to_the_next_conduction_band_eV": 1.03, "hole_mass_mₑ": 15, "hole_masses_by_direction_mₑ": {"at 2° from a": 5.5, "at 15° from the normal to the ac plane": "over 50", "at 2° from the normal to the ab plane": "over 50"}, "hole_density_of_states_mass_mₑ": 11, "effective_density_of_valence_states_at_300_K_per_cm3": 9e+20, "valence_top_at": "zone-boundary point k = (0, 0.5, −0.5)", "distance_to_the_next_valence_band_eV": 0.31}, "ground_state": {"method": "r²SCAN+rVV10", "program": "dft", "energy_above_hull_meV_per_atom": 119, "magnetic_order": "none"}, "notes_on_the_results": {"notes": ["The conduction band comes within 0.02 eV of its bottom at the zone-boundary point k = (0, 0.5, −0.5) too.", "Electrons, whose edge lies at the zone-boundary point k = (0, 0.5, 0): 1.71 mₑ at 15° from the normal to the ac plane, 8.92 at 8° from a and 990 normal to the ab plane, with a harmonic mean of 4.30. Their band comes within 0.02 eV of that edge at the zone-boundary point k = (0, 0.5, −0.5), where the gap counts as direct. Their density-of-states mass, with all bands and valleys, is 6.43 mₑ. At the edge's own wavevector, the next band lies 1.05 eV higher. Among the states within 0.1 eV of the edge, that vertical distance falls to about 1.03 eV.", "Holes, whose edge lies at the zone-boundary point k = (0, 0.5, −0.5): 5.50 mₑ at 2° from a, 63 at 15° from the normal to the ac plane and 990 at 2° from the normal to the ab plane, with a harmonic mean of 15.1. Their density-of-states mass, with all bands and valleys, is 10.9 mₑ. At the edge's own wavevector, the next band lies 0.63 eV lower. Among the states within 0.1 eV of the edge, that vertical distance falls to about 0.31 eV."], "on_the_method": {"known_error": "We have no test on crystals of molecules or on bands as narrow as its electrons' and holes', whose masses depend strongly on the functional, and whose real carriers often hop as small polarons."}}, "run_times": {"this_property": ["r²SCAN+rVV10 single point with band energies, 6 runs (52 atoms, 18 k-points): from 6 s (bands at 2 k-points) to 57 s (bands at 320 k-points) on 16 vCPUs, summing to 3.3 min.", "BoltzTraP2, band interpolation and Boltzmann transport (52 atoms, 3 bands, 439 irreducible k-points): 5 s on 4 vCPUs (Intel Xeon).", "Together these used 53 vCPU-minutes."]}}